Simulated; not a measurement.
{"formula": "Ca2Sn", "space_group": "Pnma", "property": "Seebeck coefficient against doping and temperature", "of": {"carriers": "holes"}, "method": {"name": "Boltzmann equation at a constant relaxation time, on HSE06's bands with spin–orbit coupling, as our own script fitted them to its levels and r²SCAN's", "program": "The DFT code and BoltzTraP2 26.3.1", "known_error": "In our tests on 16 doped crystals with gaps under 1 eV in r²SCAN, it missed 66 measured coefficients by 20 μV/K in the median, and nine in ten by under 70. Our checks add no k-points between the lines that a note describes, so a value can occasionally be off by several times what they show, above all where many bands cross near an edge, as in a supercell."}, "notes": ["Each mass is that of one parabolic band with as many holes and the same conductivity or Seebeck coefficient. Those are of the holes alone, and count the undoped crystal's own among them.", "The values without an axis are for grains of all orientations side by side.", "While one sign of carrier conducts, the coefficient depends on how the relaxation time changes with energy, and not on its length. The second set of values has scattering in proportion to the density of states, which in doped crystals missed measurements by more, nearly always falling short, and sometimes had the wrong sign.", "The highest power factor is sought among the dopings of 10¹⁷ to 10²¹ per cm³ that give the coefficient the carriers' own sign, and leave the Fermi level within 0.5 eV of the gap.", "Doping only moves the Fermi level in the static crystal's bands, which is crude at 10²¹ per cm³. Phonon drag and polarons are left out, and whether the crystal can be so doped or so heated isn't calculated."], "caution": "Some of these results are doubtful; see the notes after them.", "values": {"net_doping_per_cm3": [1e+18, 1e+19, 1e+20, 1e+21], "seebeck_coefficient_microvolt_per_K": {"300 K": [391, 202, 66, 8], "600 K": [168, 283, 122, 28], "900 K": [-29, 146, 164, 50]}, "seebeck_coefficient_with_scattering_by_density_of_states_microvolt_per_K": {"300 K": [338, 152, 29, -29], "600 K": [238, 227, 66, -40], "900 K": [116, 185, 100, -34]}, "seebeck_coefficient_by_axis_microvolt_per_K": {"a": {"300 K": [389, 200, 63, 5], "600 K": [356, 284, 116, 13], "900 K": [189, 254, 156, 27]}, "b": {"300 K": [397, 210, 77, 32], "600 K": [-240, 267, 143, 66], "900 K": [-299, -120, 188, 102]}, "c": {"300 K": [399, 210, 75, null], "600 K": [null, 290, 137, 36], "900 K": [-155, 55, 178, 66]}}, "conductivity_over_relaxation_time_1e18_per_ohm_m_s": {"300 K": [0.088, 0.85, 6.8, 28], "600 K": [0.15, 0.74, 6.2, 27], "900 K": [0.84, 1.0, 5.4, 25]}, "conductivity_over_relaxation_time_by_axis_1e18_per_ohm_m_s": {"a": {"300 K": [0.2, 2.0, 15, 52], "600 K": [0.28, 1.6, 13, 48], "900 K": [1.2, 1.9, 11, 44]}, "b": {"300 K": [0.024, 0.23, 2.1, 16], "600 K": [0.095, 0.22, 2.0, 15], "900 K": [0.72, 0.57, 1.9, 14]}, "c": {"300 K": [0.037, 0.36, 3.2, null], "600 K": [0.086, 0.34, 3.1, 16], "900 K": [0.58, 0.59, 2.8, 16]}}, "undoped_seebeck_coefficient_microvolt_per_K": {"300 K": -71, "600 K": -53, "900 K": -54}, "undoped_seebeck_coefficient_with_scattering_by_density_of_states_microvolt_per_K": {"300 K": -29, "600 K": 103, "900 K": 102}, "undoped_seebeck_coefficient_by_axis_microvolt_per_K": {"a": {"300 K": 509, "600 K": 265, "900 K": 174}, "b": {"300 K": -660, "600 K": -401, "900 K": -312}, "c": {"300 K": null, "600 K": -230, "900 K": -179}}, "undoped_conductivity_over_relaxation_time_1e18_per_ohm_m_s": {"300 K": 0.0012, "600 K": 0.13, "900 K": 0.84}, "undoped_conductivity_over_relaxation_time_by_axis_1e18_per_ohm_m_s": {"a": {"300 K": 0.0015, "600 K": 0.19, "900 K": 1.2}, "b": {"300 K": 0.0013, "600 K": 0.13, "900 K": 0.75}, "c": {"300 K": 0.00061, "600 K": 0.089, "900 K": 0.59}}, "undoped_carriers_of_each_sign_per_cm3": {"300 K": 6100000000000000.0, "600 K": 8.9e+17, "900 K": 6.8e+18}, "fermi_level_below_the_valence_band_top_eV": {"300 K": [-0.05, 0.02, 0.14, 0.48], "600 K": [-0.15, -0.04, 0.12, 0.46], "900 K": [-0.15, -0.1, 0.09, 0.42]}, "conductivity_mass_in_electron_masses": {"300 K": [0.32, 0.33, 0.42, 1.0], "600 K": [0.38, 0.39, 0.46, 1.1], "900 K": [0.46, 0.47, 0.53, 1.1]}, "seebeck_mass_in_electron_masses": {"300 K": [0.45, 0.45, 0.49, null], "600 K": [0.47, 0.48, 0.5, 0.46], "900 K": [0.5, 0.5, 0.51, 0.56]}, "highest_power_factor_over_relaxation_time_1e10_W_per_m_K2_s": {"300 K": 3.8, "600 K": 9.4, "900 K": 15}, "doping_at_that_power_factor_per_cm3": {"300 K": 2e+19, "600 K": 7e+19, "900 K": 1e+20}, "seebeck_coefficient_at_that_power_factor_microvolt_per_K": {"300 K": 140, "600 K": 148, "900 K": 149}, "gap_of_these_bands_eV": 0.37}, "structure": {"cell": {"a": 7.926, "b": 5.067, "c": 9.532}, "sites": [["Ca", "4c", 0.0216, 0.25, 0.1839], ["Ca", "4c", 0.1574, 0.25, 0.5715], ["Sn", "4c", 0.2508, 0.25, 0.8921]], "relaxed_in": "r²SCAN", "starting_structure": "a calculated one from the Materials Project"}, "ground_state": {"method": "r²SCAN", "program": "dft", "energy_above_hull_meV_per_atom": 0, "magnetic_order": "none"}, "notes_on_the_results": {"notes": ["The bands are r²SCAN's, corrected by a fit to HSE06's own levels at 38 k-points. Near the edges the fit misses a point that is left out of it by about 6 meV, on average.", "The bands have a gap of 0.37 eV, against a gap of 0.29 eV in r²SCAN with spin–orbit coupling. HSE06 was made self-consistent on a thin k-mesh, which can widen a narrow gap by about 0.05 eV.", "Within 0.3 eV of their top, the valence bands have maxima at Γ (one valley).", "The sums count the calculated bands' states within 1.2 eV of the band edges, with BoltzTraP2's limit on the Fermi function's argument (fd._FD_XMAX) set to 60. For the second set, our script finds the mean squared velocity at each energy in bins of 0.005 meV, on up to eight randomly shifted k-meshes.", "BoltzTraP2 interpolated the bands from 959 k-points that symmetry leaves distinct, and misses further points near the edges by about 2 meV. The crystal's lattice planes lie up to 9.5 Å apart, so each k-point near a band edge was put on a line of 12 across the zone, at right angles to those planes. As a check, the sums were repeated with lines of half as many, and with a Fourier series that is smoother from one line to the next, each time with other random shifts. That changes the given tables of Seebeck coefficients and conductivities by 3% or less, with a coefficient's size taken as at least 86 μV/K and at most 500. Any that it changes by over 5%, or doesn't give, is null, as is an axis's coefficient wherever its conductivity is. So is any mass or power factor that rests on one, or itself changes by over 10%, or whose best doping isn't settled. A Seebeck mass is also null where the coefficient is under 10 μV/K in size.", "The undoped crystal's own electrons and holes change the coefficient by 10 μV/K or more up to 10¹⁸ per cm³ at 600 K and up to 10¹⁹ at 900 K, and the second set's often at heavier doping and lower temperature too. Those values, of which some even have their sign reversed, hang on the gap, and on giving electrons and holes the same relaxation time.", "The undoped values hang on the gap, and the coefficient above all on the assumption that electrons and holes have the same relaxation time. At 600 and 900 K the two sets disagree even in its sign, so the bands alone don't settle it. At 300 K they hold only for a perfect crystal, since a real one's defects can outnumber so few carriers.", "The remaining notes are on the crystal's structure and ground state.", "In r²SCAN, a gap as narrow as this crystal's is often half the real one, or less."]}, "run_times": {"this_property": ["r²SCAN+SOC single point with band energies, 15 runs (12 atoms, 54 k-points): from 17 s (bands at 8 k-points) to 6.1 min (bands at 102 k-points) on 16 vCPUs, summing to 23 min.", "Gaussian-process model of a hybrid's correction to the bands, 3 runs: 1 to 2 s each on 4 vCPUs (AMD EPYC), summing to 4 s.", "HSE06+SOC single point with band energies, 3 runs (12 atoms, 18 k-points, light settings): from 1.8 min (bands at 9 k-points) to 2.4 min (bands at 12 k-points) on 32 vCPUs (AMD EPYC), summing to 6.1 min.", "BoltzTraP2, band interpolation and Boltzmann transport, 3 runs (12 atoms, 14 bands): from 18 s to 30 s (both of those: 959 irreducible k-points) on 4 vCPUs (AMD EPYC), summing to 77 s.", "BoltzTraP2, band interpolation and search for valleys (12 atoms, 14 bands, 353 irreducible k-points): 11 s on 4 vCPUs (AMD EPYC).", "Together these used 9.4 vCPU-hours."]}}